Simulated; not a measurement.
{"series": "TiI4* + AlH3* → AlH3I* + TiI3*, on the clean faces of conductors", "what_changes": "the face", "about": "These values are gathered from the members' own records, and the series may have further members that aren't given here. A pair of members is compared in the methods that have both. The methods disagree on it if two put it in opposite orders, each by more than any stated margin, and it's otherwise too close to tell if one is within that margin. Signs are counted likewise. A percentage is null where the mean size is within the margin. Agreement between methods doesn't show that they're right.", "quantities": [{"quantity": "the reaction's energy, in eV", "methods_and_checks": ["Plane-wave PAW DFT. rev-vdW-DF2 made the structures and vibrations, from starts that learned potentials proposed, and r²SCAN+rVV10, optB88-vdW and RPBE are single points on those structures. optB88-vdW is close kin to rev-vdW-DF2, so their agreement shows little, and RPBE has no dispersion, so it binds large fragments too weakly. A star marks what is adsorbed. Each fragment is alone in its cell on a clean face, where a film that grows is crowded and rough. Energies are electronic, with no zero-point energy unless they say so. Against 9 binding energies of H, O and small molecules on Ru, Rh and Ir, derived from measurements, the mean absolute error was 0.33 eV (29% of the mean size) in rev-vdW-DF2, 0.49 (43%) in r²SCAN+rVV10, 0.33 (29%) in optB88-vdW and 0.29 (25%) in RPBE. In rev-vdW-DF2, all of them were too strong. RPBE's error is mostly that of NH₃ and two alkanes, which it binds too weakly or not at all. In rev-vdW-DF2, 7 differences between them of over 0.2 eV (0.61 on average) were 25% off, and 100% had the right sign. So rev-vdW-DF2 missed our pass mark (0.2 eV and 25%, with differences under 50% off and 85% right in sign). Trends between faces are barely tested. No measured case had a halogen, a precursor or a large ligand, or was on Mo or a compound. In all 26 whole reactions that were checked against tabulated enthalpies (of metal halides, carbonyls and RuO₄), all four methods put the way from the gaseous precursor to the film too far uphill, by a mean 1.6 to 1.9 eV a molecule (47% to 57% of the mean size). Their spread doesn't show this error, and how it's shared among the steps is unknown."], "members": [{"member": "Al₃Ti(110)", "note": "TiI4* has a moment in r²SCAN+rVV10 that differs from rev-vdW-DF2's by over 2 μB, so that energy may include the slab's own magnetism.", "rev-vdW-DF2": -0.13, "r²SCAN+rVV10": -0.1, "optB88-vdW": -0.06, "RPBE": -0.15}, {"member": "γ-TiAl(110)", "note": "TiI4* is taken as it lands from the gas, with no full bond from its Ti to the slab. A form with one may be much lower, and may be the one in which it lands on another face. TiI4* has a moment, but r²SCAN+rVV10 would make the whole slab a magnet. So that method ran without spin, and its energy includes rev-vdW-DF2's change with spin, of -0.06 eV. TiI4* has a moment in RPBE that differs from rev-vdW-DF2's by over 2 μB, so that energy may include the slab's own magnetism. AlH3I* is 0.12 eV higher in rev-vdW-DF2 in the lowest pose found with no bond past the usual limit.", "rev-vdW-DF2": -1.95, "r²SCAN+rVV10": -2.16, "optB88-vdW": -1.83, "RPBE": -1.6}], "agreement": {"margin": 0.05, "all methods but RPBE": {"on_each_member's_sign": {"agree": 2, "disagree": 0}, "on_each_pair's_order": {"agree": 1, "disagree": 0}}, "all methods": {"on_each_member's_sign": {"agree": 2, "disagree": 0}, "on_each_pair's_order": {"agree": 1, "disagree": 0}}, "r²SCAN+rVV10 against rev-vdW-DF2": {"on_each_member's_sign": {"agree": 2, "disagree": 0}, "on_each_pair's_order": {"agree": 1, "disagree": 0}, "mean_difference": -0.09, "mean_absolute_difference_as_percent_of_the_mean_size": 11.5, "mean_absolute_difference_in_changes_between_members_as_percent_of_their_mean_size": 13.2}, "optB88-vdW against rev-vdW-DF2": {"on_each_member's_sign": {"agree": 2, "disagree": 0}, "on_each_pair's_order": {"agree": 1, "disagree": 0}, "mean_difference": 0.095, "mean_absolute_difference_as_percent_of_the_mean_size": 9.1, "mean_absolute_difference_in_changes_between_members_as_percent_of_their_mean_size": 2.7}, "RPBE against rev-vdW-DF2": {"on_each_member's_sign": {"agree": 2, "disagree": 0}, "on_each_pair's_order": {"agree": 1, "disagree": 0}, "mean_difference": 0.165, "mean_absolute_difference_as_percent_of_the_mean_size": 17.8, "mean_absolute_difference_in_changes_between_members_as_percent_of_their_mean_size": 20.3}}}, {"quantity": "the barrier, as the rise from the reactants to the highest of them, the top and the products, in eV", "methods_and_checks": ["Plane-wave PAW DFT. rev-vdW-DF2 made the structures and vibrations, from starts that learned potentials proposed, and r²SCAN+rVV10, optB88-vdW and RPBE are single points on those structures. optB88-vdW is close kin to rev-vdW-DF2, so their agreement shows little, and RPBE has no dispersion, so it binds large fragments too weakly. A star marks what is adsorbed. Each fragment is alone in its cell on a clean face, where a film that grows is crowded and rough. Energies are electronic, with no zero-point energy unless they say so. Against 15 barriers of small molecules on Ru, Rh, Ir and NiAl, derived from measurements (three are those of functionals that match molecular beams, one of them RPBE), the mean absolute error was 0.41 eV (46% of the mean size) in rev-vdW-DF2, 0.50 (55%) in r²SCAN+rVV10, 0.35 (39%) in optB88-vdW and 0.16 (18%) in RPBE. On average rev-vdW-DF2 put the 7 from the gas 0.56 eV (77%) too low, the 5 splittings on the surface 0.29 eV (31%) too low and the 3 recombinations 0.28 eV (22%) too high. In rev-vdW-DF2, 29 differences between them of over 0.2 eV (0.87 on average) were 58% off, and 86% had the right sign. So rev-vdW-DF2 missed our pass mark (0.2 eV and 25%, with differences under 50% off and 85% right in sign). RPBE met it. Trends between faces are barely tested. No measured case had a halogen, a precursor or a large ligand, or was on Mo or a silicide. In all 26 whole reactions that were checked against tabulated enthalpies (of metal halides, carbonyls and RuO₄), all four methods put the way from the gaseous precursor to the film too far uphill, by a mean 1.6 to 1.9 eV a molecule (47% to 57% of the mean size). Their spread doesn't show this error, and how it's shared among the steps is unknown."], "members": [{"member": "Al₃Ti(110)", "note": "In DFT a rough band between a minimum of the reactants and one of the products showed no saddle above both, so the top is the highest minimum on it. TiI4* has a moment in r²SCAN+rVV10 that differs from rev-vdW-DF2's by over 2 μB, so that energy may include the slab's own magnetism. The top has a moment in r²SCAN+rVV10 that differs from rev-vdW-DF2's by over 2 μB, so that energy may include the slab's own magnetism.", "optB88-vdW": 0.54, "RPBE": 0.71}, {"member": "γ-TiAl(110)", "note": "On the lowest proposed path DFT couldn't converge this step's saddle, so the barrier is only an estimate, which may be too high or too low. Further bonds part past its top. TiI4* is taken as it lands from the gas, with no full bond from its Ti to the slab. A form with one may be much lower, and may be the one in which it lands on another face. TiI4* has a moment, but r²SCAN+rVV10 would make the whole slab a magnet. So that method ran without spin, and its energy includes rev-vdW-DF2's change with spin, of -0.06 eV. TiI4* has a moment in RPBE that differs from rev-vdW-DF2's by over 2 μB, so that energy may include the slab's own magnetism. AlH3I* is 0.12 eV higher in rev-vdW-DF2 in the lowest pose found with no bond past the usual limit. The top has a moment, but r²SCAN+rVV10 would make the whole slab a magnet. So that method ran without spin, and its energy includes rev-vdW-DF2's change with spin, of -0.01 eV. The top has a moment in RPBE that differs from rev-vdW-DF2's by over 2 μB, so that energy may include the slab's own magnetism.", "rev-vdW-DF2": 0.02, "r²SCAN+rVV10": 0.0, "optB88-vdW": 0.0, "RPBE": 0.01}]}]}